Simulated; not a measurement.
{"formula": "ScCu4Zn8", "space_group": "I4/mmm", "property": "Bader charges", "method": {"name": "r²SCAN, with Bader's analysis of the density", "program": "our DFT code", "known_error": "In our tests on over 100 crystals, our DFT code's and VASP's mean charges of an element differed by 0.01 e in the median, and by about 0.3 e at most, in perchlorates, where our DFT code's match a calculation with all the electrons."}, "notes": ["Sites are numbered by element in the order of the structure's list, and are given only where an element's atoms differ by 0.05 e or more.", "A Bader charge is not an oxidation state: in a salt it's usually smaller, and in an alloy it also counts how the atoms share the space.", "Our own script averages the atoms' charges, and gives any maximum of the density on a bond between two like atoms of a non-metal or metalloid to those atoms.", "Electrons between the atoms, as in an electride, count as an atom's unless the density has a maximum there."], "structure": {"cell": {"a": 8.563, "c": 4.895}, "sites": [["Sc", "2a", 0, 0, 0], ["Cu", "8f", 0.25, 0.25, 0.25], ["Zn", "8i", 0.3454, 0, 0], ["Zn", "8j", 0.2852, 0.5, 0]], "relaxed_in": "r²SCAN", "starting_structure": "a calculated one from the Alexandria database"}, "values": {"mean_charges_e": {"Sc": 1.58, "Cu": -0.32, "Zn": -0.04}, "charges_of_unlike_sites_e": {"Zn1": 0.01, "Zn2": -0.09}, "mean_basin_volumes_Å3": {"Sc": 12.0, "Cu": 13.3, "Zn": 14.3}}, "ground_state": {"method": "r²SCAN", "program": "our DFT code", "energy_above_hull_meV_per_atom": 0, "magnetic_order": "none"}, "run_times": {"this_property": ["Our DFT code, r²SCAN single point with Bader charges (13 atoms, 500 k-points): 37 s on 4 vCPUs (AMD EPYC)."]}}